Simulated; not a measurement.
{"formula": "Rb3BaMn2F9", "space_group": "P-3m1", "property": "effective masses", "method": {"name": "r²SCAN+U without spin–orbit coupling or phonons, as the bare bands' conductivity masses, averaged over each edge's carriers at 300 K", "program": "The DFT code and BoltzTraP2 26.3.1"}, "notes": ["A carrier's mass is the harmonic mean over directions.", "The distance to the next band is the least at one k-point, among the states within 0.1 eV of the edge.", "The moments are held in their order, which a real crystal may have lost at 300 K. Another order, even of nearly the same energy, can halve or double a heavy mass.", "Values are capped at 50 mₑ. A heavier mass is only rough, and the interpolation's noise can make it far too light.", "These masses can depend strongly on the U, and with the same U two codes differed by a quarter in one of our tests. Real carriers in such a crystal may hop as small polarons, which are left out.", "The remaining notes are on the crystal's structure and ground state.", "In our tests on five chlorides and bromides, the gap in r²SCAN with a U was up to 1.5 eV too narrow. We have tested no fluoride, whose gap may be several eV too narrow.", "r²SCAN+U can choose the wrong magnetic order, or give one to a crystal that really has none."], "caution": "Some of these results are doubtful; see the notes after them.", "structure": {"cell": {"a": 6.164, "c": 8.326}, "sites": [["Rb", "1a", 0, 0, 0], ["Rb", "2d", "1/3", "2/3", 0.2704], ["Ba", "1b", 0, 0, 0.5], ["Mn", "2d", "1/3", "2/3", 0.85], ["F", "3e", 0.5, 0, 0], ["F", "6i", 0.1734, 0.8266, 0.7076]], "relaxed_in": "r²SCAN+U (U = 1.7 eV on Mn)", "starting_structure": "a calculated one from the Alexandria database"}, "values": {"electron_mass_mₑ": 0.57, "electron_masses_by_direction_mₑ": {"in the ab plane": 0.56, "along c": 0.59}, "electron_density_of_states_mass_mₑ": 0.56, "effective_density_of_conduction_states_at_300_K_per_cm3": 1.1e+19, "conduction_bottom_at": "Γ", "distance_to_the_next_conduction_band_of_its_spin_eV": 1.65, "hole_mass_mₑ": "over 50", "hole_masses_by_direction_mₑ": {"in the ab plane": "over 50", "along c": "over 50"}, "hole_density_of_states_mass_mₑ": 30, "effective_density_of_valence_states_at_300_K_per_cm3": 4.2e+21, "valence_top_at": "H", "distance_to_the_next_valence_band_of_its_spin_eV": 0.0}, "ground_state": {"method": "r²SCAN+U", "program": "dft", "energy_above_hull_meV_per_atom": 61, "magnetic_order": "antiferromagnetic"}, "notes_on_the_results": {"notes": ["Holes, whose edge lies at H: 63 mₑ in the ab plane and 210 along c, with a harmonic mean of 83. Their density-of-states mass, with all bands and valleys, is 30.4 mₑ. At the edge's own wavevector, the next band of its spin lies 0.06 eV lower. Among the states within 0.1 eV of the edge, that vertical distance falls to zero."], "on_the_method": {"known_error": "We have no test on magnets or on bands as narrow as its holes', whose masses depend strongly on the functional and the U, and whose real carriers often hop as small polarons."}}, "run_times": {"this_property": ["r²SCAN+U single point with band energies, 5 runs (15 atoms, 144 k-points, spin-polarised): from 30 s (bands at 31 k-points) to 96 s (bands at 320 k-points) on 16 vCPUs, summing to 4.9 min.", "BoltzTraP2, band interpolation and Boltzmann transport (15 atoms, 6 bands, 97 irreducible k-points): 5 s on 4 vCPUs (AMD EPYC).", "Together these used 78 vCPU-minutes."]}}